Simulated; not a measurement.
{"formula": "YCuTe2", "space_group": "Pnma", "property": "band gap", "method": {"name": "HSE06, without phonons or spin–orbit coupling, but for the values that name the coupling", "program": "dft", "known_error": "In our tests on 80 compounds of Cu or Ag, HSE06 missed the measured gap by 0.35 eV on average, and was usually too narrow."}, "notes": ["The change that spin–orbit coupling makes to the gap is from HSE06 made self-consistent with it.", "Coordinates of k are in the reciprocal axes of the conventional cell."], "caution": "The crystal's structure or ground state is in some doubt; see the notes after the results.", "structure": {"cell": {"a": 14.896, "b": 4.314, "c": 6.944}, "sites": [["Y", "4c", 0.1241, 0.25, 0.0131], ["Cu", "4c", 0.4514, 0.25, 0.8434], ["Te", "4c", 0.2872, 0.25, 0.7387], ["Te", "4c", 0.453, 0.25, 0.2319]], "relaxed_in": "r²SCAN+rVV10", "starting_structure": "a guess, made by putting other elements into another crystal's structure, and relaxing or resizing it with learned potentials"}, "values": {"band_gap_eV": 1.17, "gap_type": "direct", "valence_top_at": "Γ", "conduction_bottom_at": "Γ", "least_direct_gap_eV": 1.17, "band_gap_with_spin_orbit_eV": 0.9, "least_direct_gap_with_spin_orbit_eV": 0.9}, "measured": ["Measured on YCuTe2 (low-temperature trigonal, P-3m1): band gap 0.6 eV (ceramic)."], "ground_state": {"method": "r²SCAN+rVV10", "program": "dft", "energy_above_hull_meV_per_atom": 38, "band_gap_eV": 0.79, "band_gap_with_spin_orbit_eV": 0.58, "magnetic_order": "none"}, "notes_on_the_results": {"notes": ["The conduction bands are as low at a point near k = (0, 0, 0.25), to within 0.01 eV.", "The remaining notes are on the crystal's structure and ground state.", "Another structure of this formula, one from the Materials Project in space group P2/m, lies 16 meV per atom below the crystal."]}, "run_times": {"this_property": ["HSE06 single point with band energies (16 atoms, 32 k-points, bands at 6 k-points): 61 s on 32 vCPUs (Intel Xeon).", "HSE06 single point with band energies (16 atoms, 8 k-points, bands at 1 k-point): 19 s on 16 vCPUs (Intel Xeon).", "HSE06 single point (16 atoms, 32 k-points): 43 s on 32 vCPUs (Intel Xeon).", "HSE06+SOC single point with band energies (16 atoms, 8 k-points, bands at 1 k-point): 1.7 min on 32 vCPUs (Intel Xeon).", "Together these used 1.9 vCPU-hours."]}}